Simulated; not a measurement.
{"formula": "Ti2CuSb3", "space_group": "P-4m2", "property": "electron–phonon coupling and superconductivity", "method": {"name": "An attempt at harmonic phonons and their coupling to the electrons by linear response in r²SCAN, without spin–orbit coupling, and then at the isotropic Eliashberg equations, with an assumed μ* of 0.13, the conventional value (arXiv:cond-mat/9604124), which we take at the phonons' root mean square energy", "program": "dft", "known_error": "In our tests on 39 superconductors it gave 0.3 to 5.5 times the measured transition temperature, and typically 1.3 times, on 20 its λ was typically 1.5 times the value inferred from experiment, and a few metals that hardly superconduct, or don't, got transitions of up to 12 K."}, "notes": ["The DFT code relaxed the crystal again in r²SCAN, where its volume is the same. Linear response gave its harmonic phonons and their coupling to the electrons, on a mesh that stands for a supercell 11 Å wide. The electrons' smearing of 0.4 eV, with which the phonons were calculated, can hide a weak charge-density wave. For the sums over the Fermi surface, the phonons and their coupling were interpolated onto a much denser mesh.", "With an eighth of the points on the mesh for the Fermi surface, λ comes out within 1%, and the transition within 0.1 K. The full mesh's density of states is within 3% of the converged one. The phonons' own mesh wasn't refined. At q = (0.5, 0, 0), q = (0.5, 0, 0.5), q = (0.5, 0.5, 0) and q = (0.5, 0.5, 0.5) in the reciprocal axes of the cell that is given, where a distortion would double the primitive cell, the phonons are merely interpolated, so an instability there could be missed.", "Spin fluctuations are left out, and if they are strong here they would lower the transition, or remove it."], "caution": "Some of these results are doubtful; see the notes after them.", "structure": {"cell": {"a": 3.782, "c": 8.285}, "sites": [["Ti", "2g", 0, 0.5, 0.2631], ["Cu", "1a", 0, 0, 0], ["Sb", "1b", 0.5, 0.5, 0], ["Sb", "2g", 0, 0.5, 0.6249]], "relaxed_in": "r²SCAN", "starting_structure": "a calculated one from the Materials Project"}, "values": {"electron_phonon_coupling_lambda": null, "superconducting_temperature_K": null}, "ground_state": {"method": "r²SCAN", "program": "dft", "energy_above_hull_meV_per_atom": 71, "magnetic_order": "ferromagnetic", "kind_of_order_is_decided_in_this_method": false}, "notes_on_the_results": {"notes": ["No value is given. The ground state has moments, which a run in PBEsol didn't keep, and this calculation is of the crystal without them.", "The run's numbers follow all the same. They may be far off.", "Coupling: λ = 0.53, with 0.79 states per eV per atom at r²SCAN's Fermi level. The density of states is averaged over much less than 0.1 eV, and a mean over that range differs from it. The phonons that couple have a logarithmic mean of 13.7 meV and a root mean square of 17.3 meV, so λ⟨ω²⟩ = 161 meV². That product goes inversely as the mass of the atoms that move, so it weighs light atoms most, and compares the strength of scattering only between crystals of like masses. The highest phonon is 29.9 meV.", "Phonons under 12.3 meV give half of λ. By wavevector, the 44% of the zone that couples most strongly gives half. The three lowest of the 18 branches give 36%. By the atoms that move, Ti gives 0.15, Cu gives 0.10 and Sb gives 0.28.", "Transition: the isotropic Eliashberg equations give 1.4 K with an assumed repulsion of μ* = 0.13 at the phonons' root mean square energy, 2.3 K with 0.10 and 0.78 K with 0.16. McMillan's formula gives 1.6 K, and Allen and Dynes's 1.6 K.", "The anisotropic equations, which let the gap vary over the Fermi surface as it can in a clean crystal, and follow the density of states away from the Fermi level, give 1.7 K. At a quarter of that temperature, the middle 90% of the states at the Fermi level have gaps of 0.18 to 0.32 meV, a spread of 57% of their mean.", "The coupling makes the electrons 1 + λ = 1.53 times as heavy, and with that their heat capacity over the temperature is γ = 17.05 mJ/(mol K²) per formula unit. The bands alone give a plasma energy of E = 3.5 eV and a Fermi speed of v = 0.34 × 10⁶ m/s, in the mean over directions. Without defects, the London penetration depth is then ħc√(1 + λ)/E = 71 nm. Mitrović's fit gives a superconducting gap of Δ = 0.213 meV for the isotropic transition, and so a coherence length of ħv/(πΔ(1 + λ)) = 218 nm.", "The remaining notes are on the crystal's structure and ground state.", "The magnetic order is undecided, since the lowest states are too close to rank with confidence. DFT often gives a metal weak moments that the real one lacks, so this one's may not be real."]}, "run_times": {"this_property": ["r²SCAN single point, 2 runs (6 atoms): 6 s (72 k-points) and 16 s (726 k-points) on 4 vCPUs (AMD EPYC).", "r²SCAN relaxation (6 atoms, 294 k-points, 4 steps): 14 s on 4 vCPUs (AMD EPYC).", "r²SCAN relaxation (6 atoms, 726 k-points, 4 steps): 9 s on 16 vCPUs (AMD EPYC).", "r²SCAN DFPT electron–phonon coupling with its ground state, Boltzmann resistivity and Eliashberg equations (6 atoms, 486 k-points, 18-point q-mesh, 9,216-point fine k- and q-mesh): 17 min on 60 vCPUs (Intel Xeon).", "Together these used 17 vCPU-hours."]}}